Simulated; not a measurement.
{"formula": "BaAl4O7", "space_group": "Pmn2_1", "property": "dielectric response", "method": {"name": "r²SCAN perturbation theory, at 0 K", "program": "dft", "known_error": "In our tests against measurements, in r²SCAN, electronic permittivities of main-group and closed-shell compounds were typically 4% too high (65 crystals), and static ones under 20 were 4% off (85, mostly measured at room temperature)."}, "notes": ["The indices and the reflectance, at normal incidence, hold well below the gap and above the vibrations, and the polarisability is by Clausius and Mossotti's relation. A single permittivity is a mean over directions, and the single index and the reflectance follow from the mean electronic permittivity. The principal indices are listed lowest first, and the birefringence is their spread.", "Tensors have x along a and y in the plane of a and b, and a Born tensor is that of the atom at its site's listed position, with a row for each direction of the field. An element's sites are numbered in the structure's order.", "The listed frequencies are harmonic, at Γ and transverse, with each degenerate set given once. Stability away from Γ wasn't calculated.", "The static permittivity is for a cell that keeps its shape, so it leaves out any part from a piezoelectric strain.", "The remaining notes are on the crystal's structure and ground state.", "The gap in r²SCAN is typically 20 to 30% too narrow, by our tests."], "caution": "The crystal's structure or ground state is in some doubt; see the notes after the results.", "structure": {"cell": {"a": 12.823, "b": 5.151, "c": 4.902}, "sites": [["Ba", "2a", 0, 0.1774, 0], ["Al", "4b", 0.1188, 0.6794, 0.4802], ["Al", "4b", 0.2495, 0.1781, 0.4708], ["O", "2a", 0, 0.7966, 0.3668], ["O", "4b", 0.1324, 0.735, 0.8288], ["O", "4b", 0.1365, 0.3515, 0.4076], ["O", "4b", 0.2232, 0.8641, 0.3259]], "relaxed_in": "r²SCAN", "starting_structure": "a calculated one from the Alexandria database"}, "values": {"static_permittivity": 10.6, "electronic_permittivity": 2.79, "ionic_permittivity": 7.84, "refractive_index": 1.67, "principal_refractive_indices": [1.664, 1.672, 1.674], "birefringence": 0.011, "reflectance_below_the_gap": 0.063, "electronic_polarisability_Å3_per_formula_unit": 14.4, "static_permittivity_tensor": [[8.98, 0, 0], [0, 12.8, 0], [0, 0, 10.1]], "electronic_permittivity_tensor": [[2.77, 0, 0], [0, 2.79, 0], [0, 0, 2.8]], "born_charges_e": [{"site": "Ba", "mean": 2.67, "tensor": [[2.57, 0, 0], [0, 2.76, 0.03], [0, 0.03, 2.68]]}, {"site": "Al1", "mean": 2.53, "tensor": [[2.52, -0.02, 0.09], [-0.03, 2.55, 0.04], [0.04, 0.02, 2.52]]}, {"site": "Al2", "mean": 2.54, "tensor": [[2.54, 0, 0.05], [-0.04, 2.45, -0.01], [0.01, 0, 2.62]]}, {"site": "O1", "mean": -1.84, "tensor": [[-2.2, 0, 0], [0, -1.69, 0.3], [0, 0.29, -1.63]]}, {"site": "O2", "mean": -1.81, "tensor": [[-1.79, -0.02, -0.21], [-0.05, -1.58, -0.17], [-0.2, -0.18, -2.05]]}, {"site": "O3", "mean": -1.84, "tensor": [[-1.85, 0.24, -0.18], [0.29, -2.12, -0.15], [-0.15, -0.11, -1.56]]}, {"site": "O4", "mean": -1.84, "tensor": [[-1.61, -0.32, 0.24], [-0.31, -1.84, -0.11], [0.23, -0.12, -2.06]]}], "infrared_active_frequencies_cm-1": [50, 60, 76, 77, 87, 89, 155, 160, 167, 168, 173, 189, 212, 245, 269, 301, 304, 310, 311, 337, 342, 370, 380, 381, 397, 405, 405, 437, 457, 530, 545, 604, 609, 617, 634, 636, 661, 690, 691, 716, 717, 723, 729, 743, 760, 856, 858, 873, 877, 882, 906, 971], "permittivity_that_each_adds": [0.34, 1.28, 1.21, 0.22, 1.27, 1.31, 0.05, 0.01, 0.0, 0.05, 0.05, 0.0, 0.01, 0.0, 0.01, 0.07, 0.01, 0.13, 0.09, 0.21, 0.09, 0.07, 0.1, 0.05, 0.03, 0.03, 0.03, 0.04, 0.0, 0.0, 0.01, 0.01, 0.0, 0.01, 0.11, 0.04, 0.15, 0.06, 0.02, 0.02, 0.05, 0.09, 0.15, 0.03, 0.03, 0.0, 0.07, 0.06, 0.15, 0.01, 0.02, 0.01], "other_optical_frequencies_cm-1": [76, 108, 146, 176, 230, 284, 317, 360, 382, 468, 615, 678, 704, 722, 843, 878, 933], "highest_polar_longitudinal_frequency_cm-1": 979}, "ground_state": {"method": "r²SCAN", "program": "dft", "energy_above_hull_meV_per_atom": 38, "magnetic_order": "none"}, "notes_on_the_results": {"notes": ["Of the 7.84 that the ions add to the mean permittivity, 1.31 comes from the vibration at 89 cm⁻¹ (kinetic energy 62% Ba, 23% O and 16% Al), 1.28 from that at 60 cm⁻¹ (87% Ba) and 1.27 from that at 87 cm⁻¹ (45% Ba, 33% O and 22% Al). The lowest vibration that adds 0.1 or more is at 50 cm⁻¹ (95% Ba), and adds 0.34. The polar vibrations' mean frequency, weighted by what each adds and taken over inverse squares, is 85 cm⁻¹.", "The lowest optical vibration's kinetic energy is 95% Ba, and the highest one's 62% O and 38% Al.", "The remaining notes are on the crystal's structure and ground state.", "Another structure of this formula, one built by analogy with a form of SrAl₄O₇, in space group C2/c, lies 21 meV per atom below the crystal."]}, "run_times": {"this_property": ["r²SCAN DFPT Γ-point phonons, permittivity and Born charges with their ground state (24 atoms, 32 k-points, further k-points of its own for the field's response): 64 s on 16 vCPUs (AMD EPYC)."]}}